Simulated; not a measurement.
{"material": "ZrO2 with Sr on 3.12% of the cation sites and W on 3.12% of the cation sites, stress-free", "series": ["Fluorite oxides with 1 Sr on cation sites and 1 W on cation sites, in a cell of 32 formula units, stress-free: the host changes", "ZrO2 with 1 X on cation sites and 1 W on cation sites, in a cell of 32 formula units, stress-free: the element X changes", "ZrO2 with n Sr on cation sites and n W on cation sites, in a cell of 32 formula units, stress-free: the number n changes"], "method": "Plane-wave PAW DFT in our DFT code, with static nuclei, in a neutral periodic cell of 32 formula units, Zr30SrWO64. Structures were searched with the learned potential PET-MAD, which also proposed the steps, and relaxed on r²SCAN+rVV10's forces at the k-point (¼, ¼, ¼). Values in r²SCAN, PBEsol and LDA are each relaxed again in that functional, on its own lattice, and HSE06's are single points on the r²SCAN+rVV10 structures. Energies, gaps and charges are taken on four k-points that include Γ, after a search for lower electronic states, which also tries spin in the main method, and in the others if the gap is narrow. A gap is between the last filled and the first empty level there, a defect's included. The smooth cutoff is centred at 570 eV, or 510 eV in HSE06. The cell's edges are free and its angles held. The polar phase's long axis is a, its polar and spacer layers alternate along b, and its polar axis is c. Space groups are those of the pure oxides. The starting state was tested for a plateau by relaxing its atoms further, towards 0.001 eV/Å, and then its cell if they moved, and any fall of over 0.5 meV per formula unit was kept. The reversed states and any minimum on a route weren't tested so. The cations are in one fixed quasi-random arrangement. Coordinations are Hoppe's effective ones, with their weighted bond lengths. The dopants' and vacancies' sites aren't searched again in the reversed state, so it can differ in energy. Uniform reversal is a climbing elastic band on which the rows of anions along c are held in step, as is the ions' net shift along a and b. The atoms are otherwise free. A barrier is its top over the starting state. That top wasn't tested for a second unstable direction, so a lower way may lie beside it. The polarisation is half the charge that a reversal moves along c, by Berry phases. Those phases, and the images' and the reversed state's energies, are at (¼, ¼, ¼). The steepest slope is the field along c at which the band's own path would run downhill throughout. Nothing is relaxed in a field, so it only estimates the intrinsic coercive field. Real films switch by nuclei and moving walls, at lower fields. The free path holds no atoms, and its barrier depends on the cell's size. It was searched with PET-MAD, on which its way between the saddles rests. The other methods have only the saddle that is highest in the main one.", "known_errors": ["The checks against measurements give mean differences, for r²SCAN+rVV10 unless another method is named. Our marks were set beforehand. A value's is in brackets, and changes between compositions or stresses have to be within 50% of their size, with 80% going the right way.", "The polarisation by the tetragonal route, against spontaneous ones inferred from Y-doped HfO2 films: 12% off on 3 values (mark 20%). This met our marks.", "That polarisation, against √3 times the remanent one of (111) HfO2 films with Ce, Y or Zr: 2.1 times as large on 5 values (mark 20%); the changes are 46% off; 2 of 2 go the right way. This missed our marks. A remanent value counts only the part of a film that is polar and switches.", "The steepest slope of a uniform reversal's energy against its polarisation, on the route where it's least, against the coercive fields along c of (111) HfO2 films with Ce, Y or Zr: 7.7 times as large on 5 values (mark 50%). This missed our marks. Films switch by nuclei and moving walls.", "Barriers have no measured values. Other dopants weren't checked, nor the effects of vacancies or strain.", "VASP's r²SCAN+rVV10 differs by 4% on 22 barriers (of 74 meV per formula unit on average).", "In undoped crystals, on 24 barriers (of 106 meV per formula unit on average), the differences from the RPA are 5% for r²SCAN+rVV10, 7% for r²SCAN, 5% for PBEsol, 9% for LDA and 12% for HSE06.", "The free path is searched twice, the second time harder, and the lower sound one is kept. ", "Our DFT code warns that the Berry phases' mesh is coarse, but 2×2×4 k-points changed 15 polarisations by 0.3% at most.", "Another quasi-random arrangement of the dopants changed 48 uniform barriers by 11% on average, and 37 meV per formula unit at most."], "doubts": ["Some of these results are doubtful; see the notes after them."], "starting_state": {"r²SCAN+rVV10": {"a_b_c_A": [5.283, 5.074, 5.098], "volume_per_cation_site_A3": 34.17, "by_element": {"Sr": {"coordination": 6.8, "bond_A": 2.388, "bader_charge_e": 1.59}, "Zr": {"coordination": 6.6, "bond_A": 2.144, "bader_charge_e": 2.69}, "W": {"coordination": 6.2, "bond_A": 1.968, "bader_charge_e": 3.13}, "O": {"coordination": 3.3, "bond_A": 2.135, "bader_charge_e": -1.33}}, "mean_anion_shifts_from_fluorite_A": {"tetragonal_along_a": 0.359, "polar_along_c": 0.282, "antipolar_along_c": 0.278}}, "gap_eV": {"r²SCAN+rVV10": 2.89, "HSE06": 3.93}}, "uniform_reversal": {"by the tetragonal structure": {"motion": "The threefold oxygens go back through their fluorite sites, and the same layers end polar.", "barrier_meV_per_formula_unit": {"r²SCAN+rVV10": 30.4, "r²SCAN": 27.0, "PBEsol": 31.4, "LDA": 29.7, "HSE06": 27.2}, "polarisation_uC_per_cm2": {"r²SCAN+rVV10": 52.4, "r²SCAN": 49.4, "PBEsol": 53.1, "LDA": 55.6}, "steepest_slope_as_a_field_there_and_back_MV_per_cm": {"r²SCAN+rVV10": [8.2, 7.7], "r²SCAN": [6.7, 6.4], "PBEsol": [8.8, 7.8], "LDA": [9.1, 9.5]}, "reversed_state's_energy_meV_per_formula_unit": {"r²SCAN+rVV10": -6.8, "r²SCAN": -6.6, "PBEsol": -6.0, "LDA": -6.1}, "r²SCAN+rVV10": {"band": "It began as a straight one by the undistorted tetragonal structure, since a band by way of the relaxed tetragonal minimum was higher.", "anions'_mean_travel_against_the_cations_A": 0.568, "effective_charge_of_an_anion_over_that_travel_e": -1.97, "images": {"charge_switched_uC_per_cm2": [0.0, 7.5, 14.6, 21.9, 28.7, 41.3, 52.1, 60.1, 73.1, 81.9, 89.9, 97.3, 104.8], "energy_meV_per_formula_unit": [0.0, 5.4, 17.3, 27.7, 30.4, 23.3, 17.7, 19.5, 23.4, 20.3, 10.3, -1.4, -6.8], "largest_force_left_eV_per_A": 0.07}}, "top": {"r²SCAN+rVV10": {"a_b_c_A": [5.281, 5.102, 5.104], "volume_per_cation_site_A3": 34.38, "by_element": {"Sr": {"coordination": 7.5, "bond_A": 2.419, "bader_charge_e": 1.59}, "Zr": {"coordination": 6.2, "bond_A": 2.133, "bader_charge_e": 2.69}, "W": {"coordination": 4.9, "bond_A": 1.885, "bader_charge_e": 3.12}, "O": {"coordination": 3.1, "bond_A": 2.122, "bader_charge_e": -1.33}}, "mean_anion_shifts_from_fluorite_A": {"tetragonal_along_a": 0.317, "polar_along_c": 0.12, "antipolar_along_c": 0.112}}, "gap_eV": {"r²SCAN+rVV10": 3.18, "HSE06": 4.22}}}, "with the layers changing roles": {"motion": "The spacer layers turn polar as the polar ones turn into spacers. Halfway is the Pbcn structure, or the tetragonal one where the antipolar shift vanishes.", "barrier_meV_per_formula_unit": {"r²SCAN+rVV10": 30.8, "r²SCAN": 27.2, "PBEsol": 31.8, "LDA": 30.1, "HSE06": 27.8}, "polarisation_uC_per_cm2": {"r²SCAN+rVV10": 52.4, "r²SCAN": 49.4, "PBEsol": 53.1, "LDA": 55.6}, "steepest_slope_as_a_field_there_and_back_MV_per_cm": {"r²SCAN+rVV10": [8.0, 7.5], "r²SCAN": [6.8, 6.4], "PBEsol": [8.2, 7.7], "LDA": [9.0, 9.3]}, "reversed_state's_energy_meV_per_formula_unit": {"r²SCAN+rVV10": 0.4, "r²SCAN": 0.8, "PBEsol": 0.4, "LDA": -0.1}, "antipolar_shift_near_halfway_A": {"r²SCAN+rVV10": 0.03, "r²SCAN": 0.03, "PBEsol": 0.02, "LDA": 0.01}, "r²SCAN+rVV10": {"anions'_mean_travel_against_the_cations_A": 0.568, "effective_charge_of_an_anion_over_that_travel_e": -1.97, "images": {"charge_switched_uC_per_cm2": [0.0, 4.2, 10.0, 16.4, 23.2, 29.3, 40.0, 51.2, 62.1, 69.8, 75.6, 84.9, 91.9, 98.4, 104.8], "energy_meV_per_formula_unit": [0.0, 2.0, 9.5, 20.3, 28.4, 30.8, 25.5, 20.2, 24.2, 27.8, 28.4, 24.5, 14.9, 5.0, 0.4], "largest_force_left_eV_per_A": 0.04}}, "top": {"r²SCAN+rVV10": {"a_b_c_A": [5.279, 5.103, 5.103], "volume_per_cation_site_A3": 34.37, "by_element": {"Sr": {"coordination": 7.5, "bond_A": 2.42, "bader_charge_e": 1.59}, "Zr": {"coordination": 6.2, "bond_A": 2.134, "bader_charge_e": 2.69}, "W": {"coordination": 4.9, "bond_A": 1.886, "bader_charge_e": 3.13}, "O": {"coordination": 3.1, "bond_A": 2.122, "bader_charge_e": -1.33}}, "mean_anion_shifts_from_fluorite_A": {"tetragonal_along_a": 0.316, "polar_along_c": 0.117, "antipolar_along_c": 0.11}}, "gap_eV": {"r²SCAN+rVV10": 3.17, "HSE06": 4.21}}}, "across the cation planes": {"motion": "The threefold oxygens go on through a plane of cations, by the Pbcm structure. That moves charge the opposite way to the other two routes.", "barrier_meV_per_formula_unit": {"r²SCAN+rVV10": 126.0, "r²SCAN": 138.5, "PBEsol": 129.8, "LDA": 126.9, "HSE06": 158.2}, "polarisation_uC_per_cm2": {"r²SCAN+rVV10": 67.1, "r²SCAN": 69.5, "PBEsol": 67.0, "LDA": 66.5}, "steepest_slope_as_a_field_there_and_back_MV_per_cm": {"r²SCAN+rVV10": [14.0, 15.0], "r²SCAN": [14.9, 15.8], "PBEsol": [14.8, 16.1], "LDA": [14.8, 16.3]}, "reversed_state's_energy_meV_per_formula_unit": {"r²SCAN+rVV10": 0.6, "r²SCAN": 0.9, "PBEsol": 0.5, "LDA": 0.1}, "r²SCAN+rVV10": {"anions'_mean_travel_against_the_cations_A": 0.707, "effective_charge_of_an_anion_over_that_travel_e": -2.03, "images": {"charge_switched_uC_per_cm2": [0.0, 8.5, 19.2, 33.2, 50.2, 68.9, 86.1, 101.5, 114.9, 126.0, 134.3], "energy_meV_per_formula_unit": [0.0, 7.6, 33.7, 74.8, 111.4, 125.8, 112.9, 77.3, 35.0, 8.0, 0.6], "largest_force_left_eV_per_A": 0.05}}, "top": {"r²SCAN+rVV10": {"a_b_c_A": [5.298, 5.01, 5.027], "volume_per_cation_site_A3": 33.36, "by_element": {"Sr": {"coordination": 6.9, "bond_A": 2.415, "bader_charge_e": 1.58}, "Zr": {"coordination": 6.2, "bond_A": 2.131, "bader_charge_e": 2.67}, "W": {"coordination": 5.8, "bond_A": 1.928, "bader_charge_e": 3.11}, "O": {"coordination": 3.0, "bond_A": 2.111, "bader_charge_e": -1.33}}, "mean_anion_shifts_from_fluorite_A": {"tetragonal_along_a": 0.373, "polar_along_c": 0.635, "antipolar_along_c": 0.634}}, "gap_eV": {"r²SCAN+rVV10": 2.84, "HSE06": 3.88}}}}, "easiest_uniform_route": {"r²SCAN+rVV10": "by the tetragonal structure or with the layers changing roles (within 2 meV)", "r²SCAN": "by the tetragonal structure or with the layers changing roles (within 2 meV)", "PBEsol": "by the tetragonal structure or with the layers changing roles (within 2 meV)", "LDA": "by the tetragonal structure or with the layers changing roles (within 2 meV)", "HSE06": "by the tetragonal structure or with the layers changing roles (within 2 meV)"}, "lowest_free_path_found": {"search": "PET-MAD relaxed 14 paths, towards 3 reversed states. The one that was kept, by its r²SCAN+rVV10 top, began as the route by the tetragonal structure, taken as a moving front. It has 3 high summits in PET-MAD, of which r²SCAN+rVV10 refined 1.", "barrier_meV_per_formula_unit": {"r²SCAN+rVV10": 16.6, "r²SCAN": 13.0, "PBEsol": 17.8, "LDA": 17.4, "HSE06": 11.5}, "r²SCAN+rVV10": {"barrier_eV_per_cell": 0.53, "barrier_over_the_lowest_uniform_one": 0.55, "rows_of_oxygen_at_the_top": {"under a fifth of the way": 4, "on their way": 4, "over four fifths of the way": 0}}, "top": {"r²SCAN+rVV10": {"a_b_c_A": [5.289, 5.095, 5.112], "volume_per_cation_site_A3": 34.45, "by_element": {"Sr": {"coordination": 7.5, "bond_A": 2.426, "bader_charge_e": 1.59}, "Zr": {"coordination": 6.3, "bond_A": 2.136, "bader_charge_e": 2.69}, "W": {"coordination": 5.2, "bond_A": 1.892, "bader_charge_e": 3.14}, "O": {"coordination": 3.1, "bond_A": 2.124, "bader_charge_e": -1.33}}, "mean_anion_shifts_from_fluorite_A": {"tetragonal_along_a": 0.335, "polar_along_c": 0.163, "antipolar_along_c": 0.161}}, "gap_eV": {"r²SCAN+rVV10": 3.33, "HSE06": 4.39}}}, "changes": {"from": "ZrO2, stress-free", "the barrier to uniform reversal by the tetragonal structure, in meV per formula unit": {"r²SCAN+rVV10": -11.8, "r²SCAN": -13.8, "PBEsol": -10.1, "LDA": -9.3, "HSE06": -13.9, "methods_agree_on_the_sign": "yes"}, "the barrier to uniform reversal with the layers changing roles, in meV per formula unit": "Not compared, as the two cases' bands pass by different structures halfway.", "the barrier to uniform reversal across the cation planes, in meV per formula unit": {"r²SCAN+rVV10": -3.1, "r²SCAN": -3.9, "PBEsol": -5.0, "LDA": -3.8, "HSE06": -5.6, "methods_agree_on_the_sign": "yes"}, "the barrier on the lowest free path found, in meV per formula unit": {"r²SCAN+rVV10": -25.6, "r²SCAN": -27.8, "PBEsol": -23.8, "LDA": -20.9, "HSE06": -29.4, "methods_agree_on_the_sign": "yes", "note": "The two paths differ in kind, as only one has its rows in step at its top."}, "the polarisation that reverses by the tetragonal structure, in μC/cm²": {"r²SCAN+rVV10": -1.3, "r²SCAN": -2.3, "PBEsol": -1.4, "LDA": -0.8, "methods_agree_on_the_sign": "yes"}, "the polarisation that reverses across the cation planes, in μC/cm²": {"r²SCAN+rVV10": 0.6, "r²SCAN": 1.7, "PBEsol": 0.8, "LDA": 0.4, "methods_agree_on_the_sign": "yes"}}, "r²SCAN+rVV10_structure_at_the_top_by_the_tetragonal_structure": {"cell_A": [[10.561, 0.0, 0.0], [0.0, 10.205, 0.0], [0.0, 0.0, 10.208]], "fractional_positions": {"Sr": "0.0050 0.0010 0.0141", "Zr": "0.0093 0.0033 0.5125; 0.9882 0.2472 0.2612; 0.9963 0.2457 0.7602; 0.0032 0.5041 0.0069; 0.0024 0.5039 0.5143; 0.9897 0.7498 0.2612; 0.9932 0.7475 0.7621; 0.2395 0.0102 0.2580; 0.2440 0.0009 0.7599; 0.2583 0.2420 0.9994; 0.2618 0.2399 0.5118; 0.2432 0.5031 0.7612; 0.2664 0.7568 0.0150; 0.2557 0.7472 0.5111; 0.5052 0.0052 0.0137; 0.5099 0.9967 0.5101; 0.5010 0.2452 0.2659; 0.4951 0.2435 0.7615; 0.5074 0.5110 0.0079; 0.5080 0.4943 0.5121; 0.5046 0.7534 0.2575; 0.4909 0.7436 0.7571; 0.7438 0.0108 0.2557; 0.7457 0.9971 0.7662; 0.7573 0.2471 0.0064; 0.7610 0.2431 0.5152; 0.7380 0.5036 0.2605; 0.7423 0.5035 0.7599; 0.7614 0.7495 0.0080; 0.7570 0.7483 0.5111", "W": "0.2289 0.5028 0.2615", "O": "0.1472 0.1508 0.1457; 0.1040 0.1378 0.3890; 0.1505 0.1252 0.6322; 0.1244 0.1482 0.8771; 0.0743 0.4077 0.1740; 0.1703 0.3919 0.3953; 0.0918 0.3826 0.6474; 0.1638 0.3974 0.9129; 0.1607 0.6227 0.1427; 0.0986 0.6289 0.3846; 0.1467 0.6286 0.6359; 0.1013 0.6357 0.8907; 0.1135 0.8694 0.1721; 0.1719 0.8983 0.4198; 0.0873 0.8872 0.6610; 0.1709 0.8812 0.9003; 0.3932 0.1399 0.1345; 0.3584 0.1061 0.3895; 0.3991 0.1160 0.6358; 0.3611 0.1103 0.8870; 0.3189 0.3894 0.1644; 0.4167 0.3478 0.4146; 0.3373 0.3587 0.6587; 0.4125 0.3591 0.9106; 0.4049 0.6348 0.1345; 0.3345 0.5958 0.3781; 0.3958 0.6127 0.6342; 0.3537 0.6156 0.8890; 0.3547 0.8853 0.1501; 0.4174 0.8419 0.4146; 0.3382 0.8569 0.6576; 0.4174 0.8569 0.9080; 0.6398 0.1376 0.1359; 0.6067 0.1259 0.3861; 0.6490 0.1261 0.6364; 0.6038 0.1367 0.8889; 0.5729 0.3962 0.1607; 0.6631 0.3799 0.4035; 0.5905 0.3827 0.6555; 0.6613 0.3942 0.9084; 0.6501 0.6356 0.1372; 0.5939 0.6243 0.3860; 0.6456 0.6287 0.6355; 0.6058 0.6389 0.8867; 0.5959 0.8942 0.1586; 0.6630 0.8836 0.4030; 0.5886 0.8834 0.6579; 0.6588 0.8970 0.9154; 0.8781 0.1332 0.1465; 0.8555 0.1125 0.3922; 0.9022 0.1228 0.6346; 0.8498 0.1271 0.8761; 0.8314 0.3725 0.1520; 0.9152 0.3588 0.4118; 0.8402 0.3656 0.6574; 0.9166 0.3572 0.9096; 0.9014 0.6271 0.1317; 0.8474 0.6153 0.3864; 0.8960 0.6202 0.6365; 0.8529 0.6078 0.8890; 0.8424 0.8655 0.1602; 0.9188 0.8554 0.4127; 0.8379 0.8676 0.6481; 0.8914 0.8528 0.8893"}}, "notes_on_the_results": {"doubts": ["On the free path HSE06 has only a point at the r²SCAN+rVV10 top, and is much lower there. Its own top may lie elsewhere on that path and be higher."]}, "run_times": ["tighter r²SCAN+rVV10 relaxations of the phases in our DFT code, 12 runs (96 atoms): 48 to 83 s each on 8 vCPUs (AMD EPYC 9755).", "one route's r²SCAN+rVV10 relaxations and elastic bands in our DFT code, with starts and steps from PET-MAD, 3 runs (96 atoms): 1,015 to 3,800 s each on 4 vCPUs (AMD EPYC).", "one route's r²SCAN+rVV10 relaxations and elastic bands in our DFT code, with starts and steps from PET-MAD, 2 runs (96 atoms): 676 to 2,259 s each on 8 vCPUs (AMD EPYC 9755).", "a search for paths with PET-MAD, and its r²SCAN+rVV10 saddles in our DFT code, 2 runs (96 atoms): 915 to 1,113 s each on 16 vCPUs (AMD EPYC).", "r²SCAN+rVV10 single points in our DFT code, with a search for lower electronic states and Bader charges (96 atoms): 1,141 s on 8 vCPUs (AMD EPYC).", "the phases, bands and saddle relaxed again in r²SCAN, in our DFT code, with steps from PET-MAD (96 atoms): 1,503 s on 8 vCPUs (AMD EPYC).", "tighter r²SCAN relaxations of the phases in our DFT code (96 atoms): 279 s on 8 vCPUs (AMD EPYC 9755).", "r²SCAN single points in our DFT code, with a search for lower electronic states (96 atoms): 687 s on 8 vCPUs (AMD EPYC 9755).", "the phases, bands and saddle relaxed again in PBEsol, in our DFT code, with steps from PET-MAD (96 atoms): 1,077 s on 8 vCPUs (AMD EPYC).", "tighter PBEsol relaxations of the phases in our DFT code (96 atoms): 189 s on 8 vCPUs (AMD EPYC 9755).", "PBEsol single points in our DFT code, with a search for lower electronic states (96 atoms): 203 s on 8 vCPUs (AMD EPYC 9755).", "the phases, bands and saddle relaxed again in LDA, in our DFT code, with steps from PET-MAD (96 atoms): 2,249 s on 8 vCPUs (Intel Xeon).", "tighter LDA relaxations of the phases in our DFT code (96 atoms): 211 s on 8 vCPUs (AMD EPYC 9755).", "LDA single points in our DFT code, with a search for lower electronic states (96 atoms): 187 s on 8 vCPUs (AMD EPYC 9755).", "HSE06 single points in our DFT code, with a search for lower electronic states (96 atoms): 57 s on one H100.", "r²SCAN+rVV10 single points in our DFT code, with a search for lower electronic states and Berry phases (96 atoms): 1,177 s on 8 vCPUs (AMD EPYC).", "r²SCAN single points in our DFT code, with a search for lower electronic states and Berry phases (96 atoms): 2,271 s on 8 vCPUs (AMD EPYC 9755).", "PBEsol single points in our DFT code, with a search for lower electronic states and Berry phases (96 atoms): 584 s on 8 vCPUs (AMD EPYC 9755).", "LDA single points in our DFT code, with a search for lower electronic states and Berry phases (96 atoms): 536 s on 8 vCPUs (AMD EPYC 9755).", "r²SCAN+rVV10 single points in our DFT code, with a search for lower electronic states, 2 runs (96 atoms): 171 to 184 s each on 8 vCPUs (AMD EPYC 9755)."]}